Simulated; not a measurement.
{"formula": "CsRuCl6", "space_group": "R-3m", "property": "magnetic ground state among collinear orders", "method": {"name": "r²SCAN+rVV10", "program": "dft", "known_error": "On insulators without a U in our tests, it told rightly whether a magnet has a net moment or is an antiferromagnet in 124 of 135, missed measured ordered moments by 0.4 μB on average, and gave an order to 9 of 22 that really have none. Its competing phases and elements may have used any of our builds. Put on one zero, their energies agreed within 0.13 meV per atom in nine of ten, but about one magnetic run in fifty ended in another state."}, "notes": ["The moments are spins alone, and a site's is that within a sphere whose radius is about 0.4 of its atom's shortest bond. That holds only a third to three quarters of a 4d or 5d ion's spin.", "Without a U, the gap in r²SCAN+rVV10 of a compound with moments on an open d shell can be several times too narrow."], "caution": "Some of these results are doubtful; see the notes after them.", "values": {"magnetic_order": "antiferromagnetic", "kind_of_order_is_decided_in_this_method": true, "net_moment_μB_per_formula_unit": 0.0, "site_moments_μB": {"Ru": [1.76, -1.76], "Cl": [0.09, -0.09]}, "list_of_orders": [{"order": "the ground state's order (spins opposed in all of the Ru–Ru pairs at 6.18 Å)", "energy_meV_per_magnetic_atom": -21}, {"order": "spins opposed in 2/3 of the Ru–Ru pairs at 6.18 Å", "energy_meV_per_magnetic_atom": -13.8}, {"order": "spins opposed in 1/3 of the Ru–Ru pairs at 6.18 Å", "energy_meV_per_magnetic_atom": -7.8}, {"order": "parallel spins", "energy_meV_per_magnetic_atom": 0}]}, "structure": {"cell": {"a": 9.479, "c": 8.641}, "sites": [["Cs", "3a", 0, 0, 0], ["Ru", "3b", 0, 0, 0.5], ["Cl", "18h", 0.1145, 0.8855, 0.6543]], "relaxed_in": "r²SCAN+rVV10", "starting_structure": "a calculated one, made by putting other elements into a structure from the Materials Project or the Crystallography Open Database and relaxing it with the learned potential PET-OMat"}, "ground_state": {"method": "r²SCAN+rVV10", "program": "dft", "energy_above_hull_meV_per_atom": 9}, "notes_on_the_results": {"notes": ["By their coarse meshes of k-points, the list's energies can be several meV off.", "Spins are opposed in all of the Ru–Ru pairs at 6.18 Å and in none at 7.95 Å. The spins form alternating (001) layers, 2.9 Å apart. With its spins parallel, the net moment is 3.00 μB per formula unit, which counts the spin outside the spheres too.", "This is the lowest state found from five collinear starts. The list's distances and energies, per Ru, are from rougher runs with fewer k-points, on the structure relaxed from parallel spins. With the full k-points, and relaxed only where that promised a gain, this state lies 21 meV per Ru below parallel spins. Relaxing this order promised next to no gain, so its structure is the one to which the parallel start relaxed. The list leaves out the state without moments, which lies at +908.", "The ground state leaves out spin–orbit coupling, which is strong on Ru, and can change or remove the moments, and with them the order and any gap."]}}